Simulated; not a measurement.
{"formula": "Au4Ga3", "space_group": "I4/mmm", "property": "surface energy and work function", "of": {"face": "(1 1 0)", "termination": "Au4Ga3, with Au4Ga3 at 2.55 Å beneath it as cut"}, "method": {"name": "r²SCAN on a slab", "program": "dft", "known_error": "In our r²SCAN tests, work functions were 0.2 eV too low on average and up to 0.7 (37 faces of 16 crystals), and five elements' mean surface energies within 21% of measurement; compounds' are untested."}, "notes": ["The surface stress is rough: in our test on one face of a metal, it went from 0.8 to 1.9 N/m with the mesh and the thickness.", "The cut breaks 16.8 Au–Ga (2.74 to 2.88 Å), 8.4 Au–Au (2.98 Å) and 4.2 Ga–Ga (2.99 Å) bonds per nm², for the two new faces together.", "The slab is bare and stoichiometric. A learned potential (PET-OMat) chose its cut and starting positions, from which r²SCAN relaxed it. A reconstruction may have been missed, and no other thickness was tried.", "The values leave out spin–orbit coupling."], "values": {"surface_energy_J_per_m2": 0.51, "work_function_eV": 4.67, "tensile_surface_stress_averaged_over_directions_N_per_m": 2.2, "outer_atoms_move_out_from_slab_middle_A": {"Ga": {"least": -0.13, "greatest": 0.15}, "Au": 0.03}}, "structure": {"cell": {"a": 3.611, "c": 18.641}, "sites": [["Au", "4e", 0, 0, 0.1541], ["Au", "4e", 0, 0, 0.4279], ["Ga", "2a", 0, 0, 0], ["Ga", "4e", 0, 0, 0.292]], "relaxed_in": "r²SCAN", "starting_structure": "a calculated one from the Alexandria database", "slab": {"atoms": 35, "thickness_A": 12.8, "surface_cell": {"a": 5.11, "b": 9.66, "gamma": 105.3}}}, "ground_state": {"method": "r²SCAN", "program": "dft", "energy_above_hull_meV_per_atom": 59, "magnetic_order": "none"}, "run_times": {"this_property": ["The learned potential PET-OMat, first guess at the structure, which DFT may not use (7 atoms): 8 s on 4 vCPUs (Intel Xeon).", "The learned potential PET-OMat, screening and relaxations of candidate slabs, 3 runs (at most 112 atoms): from 56 s (1 face) to 8.2 min (14 faces) on 16 vCPUs, summing to 11 min.", "r²SCAN relaxation in a fixed cell, 4 runs (cell with vacuum): from 26 s (14 atoms, 100 k-points, 6 steps) to 3.0 min (56 atoms, 20 k-points, 7 steps) on 16 vCPUs (Intel Xeon), summing to 6.0 min.", "r²SCAN single point, 4 runs: from 76 s (14 atoms, 912 k-points) to 3.4 min (56 atoms, 48 k-points, cell with vacuum) on 16 vCPUs (Intel Xeon), summing to 8.4 min.", "r²SCAN single point, 4 runs: from 51 s (14 atoms, 225 k-points, cell with vacuum) to 2.4 min (7 atoms, 1,716 k-points) on 4 vCPUs (Intel Xeon), summing to 6.8 min.", "Together these used 7.1 vCPU-hours.", "These runs were for 4 cuts of its faces together."]}}